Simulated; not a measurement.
{"formula": "C12H15N5O8", "space_group": "P-1", "property": "effective masses", "method": {"name": "r²SCAN+rVV10 without spin–orbit coupling or phonons, as the bare bands' conductivity masses, averaged over each edge's carriers at 300 K", "program": "The DFT code and BoltzTraP2 26.3.1"}, "notes": ["A carrier's mass is the harmonic mean over directions.", "The distance to the next band is the least at one k-point, among the states within 0.1 eV of the edge.", "A density-of-states mass gives the effective density of states at 300 K, and can lie under the conductivity mass where a band isn't parabolic.", "Values are capped at 50 mₑ. A heavier mass is only rough, and the interpolation's noise can make it far too light.", "Coordinates of k are in the reciprocal axes of the conventional cell.", "The remaining notes are on the crystal's structure and ground state.", "In a crystal of molecules, the gap in r²SCAN+rVV10 was typically 35 to 45% narrower than by G₀W₀ in our tests."], "structure": {"cell": {"a": 7.891, "b": 8.873, "c": 11.54, "alpha": 112.08, "beta": 98.83, "gamma": 104.2}, "sites": [["C", "2i", 0.0214, 0.3908, 0.1412], ["C", "2i", 0.0555, 0.608, 0.7537], ["C", "2i", 0.1044, 0.126, 0.4076], ["C", "2i", 0.1686, 0.9123, 0.9851], ["C", "2i", 0.1803, 0.7543, 0.7689], ["C", "2i", 0.2617, 0.3434, 0.8485], ["C", "2i", 0.2639, 0.9105, 0.3518], ["C", "2i", 0.2713, 0.766, 0.6661], ["C", "2i", 0.3575, 0.3311, 0.7513], ["C", "2i", 0.4235, 0.5194, 0.3417], ["C", "2i", 0.4273, 0.6546, 0.9577], ["C", "2i", 0.4749, 0.476, 0.7583], ["H", "2i", -0.0243, 0.034, 0.339], ["H", "2i", 0.0177, 0.2297, 0.9567], ["H", "2i", 0.0128, 0.4921, 0.6641], ["H", "2i", 0.1192, 0.2566, 0.4197], ["H", "2i", 0.1166, 0.1212, 0.5013], ["H", "2i", 0.1317, 0.8122, 0.2988], ["H", "2i", 0.2408, 0.5187, 0.0208], ["H", "2i", 0.2399, 0.0742, 0.2648], ["H", "2i", 0.3037, 0.9248, 0.4511], ["H", "2i", 0.3335, 1.01, 0.8903], ["H", "2i", 0.3391, 0.2059, 0.6763], ["H", "2i", 0.3246, 0.6352, 0.5076], ["H", "2i", 0.3644, 0.8766, 0.3019], ["H", "2i", 0.3742, 0.1737, 0.4148], ["H", "2i", 0.3966, 0.2608, 0.1368], ["O", "2i", 0.1346, 0.5169, 0.1432], ["O", "2i", 0.1473, 0.2198, 0.8489], ["O", "2i", 0.2192, 0.0448, 0.0878], ["O", "2i", 0.2418, 0.6173, 0.5701], ["O", "2i", 0.3327, 0.376, 0.3278], ["O", "2i", 0.3637, 0.9061, 0.6779], ["O", "2i", 0.4408, 0.6648, 0.4317], ["O", "2i", 0.4604, 0.7952, 0.0493], ["N", "2i", 0.0429, 0.764, 0.9688], ["N", "2i", 0.2327, 0.9032, 0.8801], ["N", "2i", 0.2539, 0.0774, 0.3562], ["N", "2i", 0.3051, 0.5069, 0.9473], ["N", "2i", 0.492, 0.3673, 0.1418]], "relaxed_in": "r²SCAN+rVV10", "starting_structure": "a measured one from the Crystallography Open Database"}, "values": {"electron_mass_mₑ": 4.8, "electron_masses_by_direction_mₑ": {"at 22° from [10−1]": 2.1, "along [111]": 13, "at 13° from b": 14}, "electron_density_of_states_mass_mₑ": 5.4, "effective_density_of_conduction_states_at_300_K_per_cm3": 3.1e+20, "conduction_bottom_at": "zone-boundary point k = (0.5, 0, −0.5)", "distance_to_the_next_conduction_band_eV": 0.02, "hole_mass_mₑ": 9.0, "hole_masses_by_direction_mₑ": {"at 5° from b": 4.1, "at 9° from a": 11, "normal to the ab plane": "over 50"}, "hole_density_of_states_mass_mₑ": 7.4, "effective_density_of_valence_states_at_300_K_per_cm3": 5.1e+20, "valence_top_at": "zone-boundary point k = (0, 0.5, 0)", "distance_to_the_next_valence_band_eV": 0.08}, "ground_state": {"method": "r²SCAN+rVV10", "program": "dft", "energy_above_hull_meV_per_atom": 129, "magnetic_order": "none"}, "notes_on_the_results": {"notes": ["Holes, whose edge lies at the zone-boundary point k = (0, 0.5, 0): 4.11 mₑ at 5° from b, 11.4 at 9° from a and 270 normal to the ab plane, with a harmonic mean of 8.96. Their density-of-states mass, with all bands and valleys, is 7.45 mₑ. At the edge's own wavevector, the next band lies 0.27 eV lower. Among the states within 0.1 eV of the edge, that vertical distance falls to about 0.08 eV."], "on_the_method": {"known_error": "We have no test on crystals of molecules or on bands as narrow as its electrons' and holes', whose masses depend strongly on the functional, and whose real carriers often hop as small polarons."}}, "run_times": {"this_property": ["r²SCAN+rVV10 single point with band energies, 5 runs (80 atoms, 18 k-points): from 23 s (bands at 33 k-points) to 2.9 min (bands at 320 k-points) on 16 vCPUs (Intel Xeon), summing to 8.1 min.", "BoltzTraP2, band interpolation and Boltzmann transport (80 atoms, 9 bands, 339 irreducible k-points): 4 s on 4 vCPUs (AMD EPYC).", "Together these used 2.2 vCPU-hours."]}}